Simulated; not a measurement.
{"formula": "Hf4Mn3Cu", "space_group": "Pmmm", "property": "orbital make-up of the electronic states", "method": {"name": "r²SCAN, with Löwdin's projections of the states", "program": "our DFT code", "known_error": "In our tests on 61 crystals, our DFT code and VASP agreed within 0.05 eV on a centre and 1 point on a share nine times in ten, but another choice of orbitals often changes a share by 10 to 60% of itself, and typically moves a centre by 0.1 eV, or by 0.3 for an early metal's d and 0.7 for a metal's p."}, "notes": ["Our DFT code projects the states on free atoms' orbitals, made orthogonal by Löwdin's method, and our own script averages over energy, so counts and shares are approximate.", "A shell's centre is the mean energy of the middle 80% of its filled states, over all its element's atoms, and its marks are the means around their 10% and 90% points. Its count includes its share of the bonds, so a formally empty shell has one too.", "Energies are from the Fermi level, and states are counted down to −12 eV, or −17 for Hf 5d. A shell may have gaps between its marks, so its centre is a mean and needn't be a level. Weight in a distant band can pull a mark far out, and the centre too.", "Densities of states are of both spins, and are converged to about 5%, except beside narrow peaks and in dips. Those at the Fermi level are averaged over about 0.1 eV, so beside a steep edge they take in its tail.", "The rest of the states lies in shells that aren't named, such as most elements' outer s, or in no orbital, as between the atoms. Most metals' empty p shells aren't projected on, so their neighbours' counts and shares take in part of that weight.", "These states are calculated without spin–orbit coupling, which would split Hf 5d.", "The remaining notes are on the crystal's structure and ground state.", "r²SCAN can give a metal moments that are too large, or that the real one lacks, and can choose the wrong order.", "r²SCAN's large moments on Mn made several metals' volumes over 5% too large in our tests."], "structure": {"cell": {"a": 3.278, "b": 4.585, "c": 9.187}, "sites": [["Hf", "1a", 0, 0, 0], ["Hf", "1c", 0, 0, 0.5], ["Hf", "2r", 0, 0.5, 0.2531], ["Mn", "1f", 0.5, 0.5, 0], ["Mn", "2s", 0.5, 0, 0.2418], ["Cu", "1h", 0.5, 0.5, 0.5]], "relaxed_in": "r²SCAN", "starting_structure": "a calculated one from the Alexandria database"}, "values": {"filled_shells": {"Hf 5d": {"electrons_per_atom": 3.2, "centre_eV": -2.1, "lower_mark_eV": -4.2, "upper_mark_eV": -0.4}, "Mn 3d": {"electrons_per_atom": 5.7, "centre_eV": -2.32, "lower_mark_eV": -3.6, "upper_mark_eV": -0.5}, "Cu 3d": {"electrons_per_atom": 9.6, "centre_eV": -3.48, "lower_mark_eV": -4.1, "upper_mark_eV": -2.4}}, "states_at_the_fermi_level_per_eV_per_atom": 1.05, "mean_states_per_eV_per_atom_in_ranges_from_the_fermi_level": {"−1.5 to 0 eV": 0.89, "−0.3 to 0 eV": 1.17, "0 to 0.3 eV": 1.06, "0 to 1.5 eV": 0.88}, "shares_at_the_fermi_level_percent": {"Mn 3d": 42, "Hf 5d": 37, "Cu 3d": 1, "the rest": 19}, "states_at_the_fermi_level_per_eV_per_atom_of_its_element": {"Hf 5d": 0.78, "Mn 3d": 1.19, "Cu 3d": 0.12}}, "ground_state": {"method": "r²SCAN", "program": "our DFT code", "energy_above_hull_meV_per_atom": 134, "magnetic_order": "ferromagnetic"}, "notes_on_the_results": {"notes": ["Within 1.5 eV of the Fermi level the density of states, per eV and atom and averaged over about 0.1 eV, is highest (1.21) at −0.25 eV. It stays above half of that from −1.23 to +1.48 eV. Within 1.5 eV of the Fermi level it is lowest (0.57) at −1.35 eV.", "The remaining notes are on the crystal's structure and ground state.", "The search of magnetic orders also led to another form, with space group P2/m and 17.61 Å³ per atom, which is 4 meV per atom lower."]}, "run_times": {"this_property": ["Our DFT code, r²SCAN single point with density of states (8 atoms, 352 k-points, 1,960-point k-mesh for the density of states, spin-polarised): 2.5 min on 16 vCPUs (Intel Xeon)."]}}